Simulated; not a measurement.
{"formula": "Y2Ru3Si5", "space_group": "Ibam", "property": "electric field gradients and quadrupole couplings", "method": {"name": "r²SCAN", "program": "dft", "known_error": "In our tests on 74 crystals, 83 quadrupole couplings of various elements lay typically 10% from the measured ones, and within 25% four times in five, though small ones can be far off."}, "notes": ["The gradients are for atoms at rest. Vzz is the tensor's principal value of largest size. A coupling is the size of eQVzz/h, for the isotope's tabulated quadrupole moment Q (Stone, IAEA, INDC(NDS)-0833, 2021). A site's number counts its element's sites in the structure's order."], "caution": "Some of these results are doubtful; see the notes after them.", "structure": {"cell": {"a": 9.598, "b": 12.096, "c": 5.585}, "sites": [["Y", "8j", 0.2322, 0.3651, 0], ["Ru", "4a", 0, 0, 0.25], ["Ru", "8j", 0.0933, 0.6456, 0], ["Si", "4b", 0.5, 0, 0.25], ["Si", "8g", 0, 0.2085, 0.25], ["Si", "8j", 0.1675, 0.0963, 0]], "relaxed_in": "r²SCAN", "starting_structure": "a guess, made by putting other elements into another crystal's structure, and relaxing or resizing it with learned potentials"}, "values": {"sites": {"Y": {"Vzz_1e21_V_per_m2": 3.9, "asymmetry": 0.05}, "Ru1": {"Vzz_1e21_V_per_m2": 7.67, "asymmetry": 0.97, "isotope": "101Ru", "quadrupole_coupling_size_MHz": 85.3, "highest_NQR_line_MHz": 22.7}, "Ru2": {"Vzz_1e21_V_per_m2": 4.1, "asymmetry": 0.67, "Vzz_axis": "along c", "isotope": "101Ru", "quadrupole_coupling_size_MHz": 45.5, "highest_NQR_line_MHz": 12.7}, "Si1": {"Vzz_1e21_V_per_m2": -5.84, "asymmetry": 0.35}, "Si2": {"Vzz_1e21_V_per_m2": 3.88, "asymmetry": 0.79}, "Si3": {"Vzz_1e21_V_per_m2": -4.8, "asymmetry": 0.42}}}, "ground_state": {"method": "r²SCAN", "program": "dft", "energy_above_hull_meV_per_atom": 8, "magnetic_order": "none"}, "notes_on_the_results": {"notes": ["By Löwdin's projections, Ru1's d orbitals hold 7.52 electrons, and dxy + dx²−y² − (dxz + dyz)/2 − dz² is +0.13, with z along the axis of Vzz; Ru2's d orbitals hold 7.59 electrons, and dxy + dx²−y² − (dxz + dyz)/2 − dz² is −0.03, with z along the axis of Vzz. These counts move charge from anions to cations, so they compare only between sites with like neighbours, and to about 0.03 electron. A positive imbalance makes Vzz more positive, but uneven p orbitals, which aren't counted, often outweigh it.", "At Y, Si1, Si2 and Si3, a coarser mesh of k-points may change the gradient by up to a quarter, or by 0.04 × 10²¹ V/m² where it is small.", "Where the asymmetry is near 1, Vzz's sign and axis say little.", "The remaining notes are on the crystal's structure and ground state.", "The crystal lies 8 meV per atom above another structure of this formula, one built by analogy with a form of Sm₂Ru₃Si₅, in space group P4/mnc."]}, "run_times": {"this_property": ["r²SCAN single point with electric field gradients, 2 runs (20 atoms): 19 s (288 k-points) and 32 s (576 k-points) on 16 vCPUs (Intel Xeon).", "r²SCAN single point (20 atoms, 288 k-points): 18 s on 16 vCPUs (AMD EPYC).", "Together these used 18 vCPU-minutes."]}}